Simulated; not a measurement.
{"property": "adsorption energy", "adsorbate": "SiMe2(NMe2)2", "adsorbate_name": "bis(dimethylamino)dimethylsilane", "adsorbate_formula": "C6H18N2Si", "surface": "bare CoSi₂(111), ending in a Si–Co–Si trilayer", "series": ["Adsorption of SiMe2(NMe2)2 on bare silicides and aluminides, changing the compound"], "definition": "The energy of the slab with one adsorbate, less those of the relaxed clean slab and the free adsorbate, so that a negative one means binding. It has no zero-point, thermal or spin–orbit term.", "method": "Plane-wave PAW DFT, with a dipole correction and Gaussian smearing of 0.2 eV, extrapolated to none. r²SCAN+rVV10 relaxed the slabs at a cutoff of 570 eV with a shifted 3×3 mesh. rev-vdW-DF2 and vdW-DF2 each relaxed the lowest structure and its references again, with no search of its own (so a looser form may be lower in it) and with the slab scaled to its own lattice, at 510 eV (570 for vdW-DF2). The free adsorbate is in a box, at Γ with 0.01 eV of smearing, relaxed from a conformer that the learned potential OrbMol chose. The DFT code's cutoffs are the middle of a smooth edge, and its single points have its search for lower electronic states. The slab's runs have no spin.", "slab": "The slab was cut from the bulk crystal, with 3 Si–Co–Si trilayers. The lowest is held at the bulk's places. Its cell has 54 Si and 27 Co, and one adsorbate on one side, which is 0.91 per nm².", "search": "The learned potential PET-MAD with D3 and another learned potential proposed poses from 240 starts and 48 further moves. DFT took a few steps in 10 trials, and went on to relax 3. The search was for the whole molecule, and didn't look for its reactions, whose products may lie much lower. Starts were put in contact, so a barrier may lie between the gas and a structure here.", "known_errors": "This sort of face wasn't checked against measurements. On others r²SCAN+rVV10 mostly bound small adsorbates too strongly, with mean errors of 23% for atoms, radicals and CO on bare metals, 31% for other molecules there and 41% on bare conducting compounds. Against the RPA on its own structures, on Cu, Ru, Mo and TiN, r²SCAN+rVV10 bound molecules more strongly by 0.42 eV on average (44%, in 38 cases), and atoms and radicals by 0.45 eV (12%, in 17). rev-vdW-DF2 did so by 21% and 13%. In 70 random cases, two searches that were at least as thorough as this one differed by over 0.05 eV in five (by up to 1.2 eV, or about 50%), and in a sixth only one of them found a minimum with the molecule whole. So a lower structure is missed in a few per cent or more. In 25 cases, 1.3 to 2 times the area moved the energy by 0.02 eV on average (1%), and 0.19 at most. On ten metallic faces two more held layers moved CO's and O's energies by 0.06 eV on average (2%), and by 0.13 at most.", "adsorption_energy_eV": {"r²SCAN+rVV10": -1.29, "rev-vdW-DF2": -1.05, "vdW-DF2": -0.6}, "agreement": "The 3 functionals agree on the sign. They span 0.69 eV, or 53% of r²SCAN+rVV10's value.", "log10_of_the_desorption_rate_per_s": {"about": "Only an estimate, which takes the binding energy for the barrier. Its prefactor of 1e16 per second is assumed, and could be off by two or three powers of ten. Each 0.1 eV of error in the energy is about another, and r²SCAN+rVV10 mostly binds too strongly, so the true rate is probably higher, and may lie outside the range. A reaction may come first.", "150 °C": {"r²SCAN+rVV10": 1, "range_over_the_functionals": [1, 9]}, "300 °C": {"r²SCAN+rVV10": 5, "range_over_the_functionals": [5, 11]}}, "in_r²SCAN+rVV10": {"geometry": {"about": "A bond here is a distance within 0.4 Å of the sum of two covalent radii, or 0.3 Å with H.", "binding": "2 of its N are each bonded to 1 Si of the surface.", "bonds_to_the_surface": {"adsorbate N (which had bonds to 2 C and 1 Si) to surface Si": {"ang": [2.11, 2.11], "bond_index_ICOBI": [0.43, 0.43]}}, "height_of_its_lowest_N_over_the_outermost_Si_ang": 2.15, "its_most_changed_bonds_free_and_adsorbed_ang": {"Si–N": [[1.724, 1.837], [1.724, 1.834]], "C–N": [[1.445, 1.498], [1.448, 1.498], [1.445, 1.494], [1.448, 1.493]], "Si–C": [[1.871, 1.857], [1.871, 1.873]]}, "largest_move_in_the_slab_but_for_H_ang": {"Co": 0.17}, "shortest_distance_to_its_periodic_images_ang": 4.03}, "parts_of_the_energy_eV": {"straining_the_slab": 0.17, "straining_the_adsorbate": 1.03, "between_its_periodic_images_without_the_slab": -0.01, "joining_the_two_in_those_shapes": -2.48}, "rVV10's_term_within_the_whole_eV": -0.82, "bader_charges_e": {"net_on_the_adsorbate's_atoms": -0.09, "at_its_closest_bonds_before_and_after": {"adsorbate N (which had bonds to 2 C and 1 Si)": [-1.53, -1.56], "surface Si": [0.41, 0.71]}}, "dipole_of_the_free_adsorbate_debye": 0.06, "work_function_clean_and_covered_eV": [5.33, 3.04], "other_relaxed_structures": [{"binding": "1 of its N is bonded to 1 Si of the surface.", "closest_bonds": ["adsorbate N (which had bonds to 2 C and 1 Si) to surface Si, 2.05 Å"], "energy_from_the_same_zero_eV": -1.17}], "structure": {"about": "In Å, from the slab's nearest atom, with z along the outward normal.", "cell_ang": [[11.259, 0.0, 0.0], [-5.629, 9.75, 0.0], [0.0, 0.0, 29.0]], "adsorbate": ["Si 1.82 -0.58 2.86", "C 1.81 0.08 4.61", "H 0.95 -0.33 5.14", "H 2.70 -0.28 5.13", "H 1.78 1.17 4.70", "C 1.88 -2.43 3.02", "H 2.62 -2.90 2.37", "H 0.93 -2.91 2.81", "H 2.15 -2.66 4.06", "C 3.64 1.45 2.52", "N 3.37 0.05 2.10", "C 4.50 -0.77 2.64", "H 2.86 2.12 2.16", "H 3.72 1.52 3.61", "H 4.58 1.77 2.07", "H 5.43 -0.34 2.26", "H 4.44 -1.79 2.27", "H 4.51 -0.75 3.73", "C -0.01 1.43 2.53", "N 0.27 0.03 2.10", "C -0.86 -0.80 2.63", "H 0.78 2.10 2.20", "H -0.12 1.48 3.61", "H -0.94 1.75 2.05", "H -0.80 -1.81 2.24", "H -1.79 -0.35 2.28", "H -0.85 -0.81 3.73"], "nearest_atoms_of_the_slab": ["Si 0.00 0.00 0.00", "Si 3.62 0.00 0.00", "Si 1.80 -3.26 -0.16", "Si 1.81 3.27 -0.13", "Si 5.58 3.26 -0.04", "Si -1.96 3.25 -0.04", "Si -1.94 -3.25 -0.04", "Si 5.55 -3.25 -0.04", "Co -1.92 1.07 -0.66", "Co 5.54 1.07 -0.66", "Si 7.44 0.02 -0.01", "Co -0.07 -2.16 -0.75", "Co 3.69 -2.16 -0.75", "Co 1.81 1.11 -0.85", "Si -0.09 2.18 -1.47", "Si 3.72 2.18 -1.47", "Co 3.70 4.34 -0.68", "Co -0.08 4.34 -0.68", "Si 5.58 -1.08 -1.46", "Si -1.96 -1.08 -1.46"]}}, "as_the_other_functionals_relaxed_it": {"rev-vdW-DF2": {"lattice_longer_by_percent": 0.8, "bond_from_its_N_to_Si_ang": 2.21}, "vdW-DF2": {"lattice_longer_by_percent": 3.1, "binding": "No atom of it is within bonding distance of the surface, and it has no ordinary hydrogen bond.", "distance_from_its_H_to_Si_ang": 2.96}}, "orbital_levels_from_the_vacuum_eV": {"about": "An empty level within 1.2 eV of the vacuum is left out.", "r²SCAN+rVV10": {"free_adsorbate": {"highest_filled": -4.92}}}, "runs_below": "They are those on the slab with its adsorbate, and any that ran out of memory. The references' had like inputs, and are left out with their warnings. The first steps were stopped after six on purpose, which the DFT code can call a failure.", "run_times": ["relaxations with a learned potential, and not DFT (108 atoms): 41 s on one shared H100.", "search for poses with the learned potential PET-MAD-S 1.6.0 and D3 (108 atoms): 1,563 s on 16 vCPUs (AMD EPYC).", "r²SCAN+rVV10 first steps from several poses in the DFT code, 3 runs (108 atoms): 1,232 to 2,080 s each on 8 vCPUs (AMD EPYC, Intel Xeon).", "r²SCAN+rVV10 relaxation, 3 runs (108 atoms): 702 to 907 s each on 8 vCPUs (AMD EPYC).", "r²SCAN+rVV10 single point, 2 runs (108 atoms): 280 to 519 s each on 8 vCPUs (AMD EPYC).", "rev-vdW-DF2 relaxation (108 atoms): 1,154 s on 8 vCPUs (AMD EPYC).", "rev-vdW-DF2 single point (108 atoms): 69 s on 8 vCPUs (AMD EPYC).", "vdW-DF2 relaxation (108 atoms): 1,526 s on 8 vCPUs (AMD EPYC).", "vdW-DF2 single point (108 atoms): 190 s on 8 vCPUs (Intel Xeon)."]}